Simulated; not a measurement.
{"formula": "Ti2NbMo2", "space_group": "R-3m", "property": "optical response and colour of a metal", "method": {"name": "r²SCAN", "program": "dft", "known_error": "In our tests on 21 metals, its reflectance near 633 nm missed the measured one by 4 percentage points in the median, but by 19 to 28 in copper, TiN and AuAl₂, and in an earlier test by 38 in VN."}, "notes": ["The spectrum is that of independent particles, without local fields or spin–orbit coupling. The free electrons' damping isn't calculated, but taken as 0.1 eV. The transitions between bands are smeared by 0.1 eV, and their lifetimes, which would smooth peaks and dips, are left out.", "A reflectance is a flat surface's at normal incidence, and the colour is that of its mirror reflection in daylight. They and ε are means over polarisations. The film is free-standing and has that mean ε, and the sunlight is AM1.5G. The sphere is far smaller than the wavelength, and a value for a range is a mean over photon energy.", "These are the figures of the magnetic order that is given, and can change much with that order. The plasma energy and colour can be far off if the moments are false.", "The lowest plasmon is taken as the first energy at which ε₁ rises through zero with an ε₂ under 2, or under 5 if that zero is sharp. The strongest peak of energy loss can lie far higher. Over 8 eV ε₁ often grazes zero, so the plasmon can be many eV wide, and another zero could have counted. Its energy hasn't been tested against measurement."], "caution": "The crystal's structure or ground state is in some doubt; see the notes after the results.", "structure": {"cell": {"a": 4.509, "c": 13.996}, "sites": [["Ti", "6c", 0, 0, 0.2096], ["Nb", "3a", 0, 0, 0], ["Mo", "6c", 0, 0, 0.407]], "relaxed_in": "r²SCAN", "starting_structure": "a calculated one from the Open Quantum Materials Database"}, "values": {"unscreened_plasma_energy_of_free_electrons_eV": 4.08, "least_unscreened_plasma_energy_over_polarisations_eV": 3.97, "polarisation_of_plasmon_and_onset": "none, as they are those of the mean ε", "lowest_plasmon_eV": 10.59, "interband_onset_eV": null, "reflectance_percent": {"450 nm": 54, "550 nm": 56, "633 nm": 58, "650 nm": 59}, "permittivity_at_633_nm": {"ε1": -1.2, "ε2": 25}, "interband_ε2": {"0.5 eV": 130, "0.75 eV": 81, "1 eV": 48, "1.25 eV": 35, "1.5 eV": 35, "2 eV": 24, "3 eV": 22, "5 eV": 12}, "plasmonic_quality_−ε1/ε2_at_633_nm": 0.05, "colour_CIELAB": {"L*": 80, "a*": 0, "b*": 2, "C*": 2}, "sunlight_absorbed_by_an_opaque_piece_percent": 36, "daylight_through_a_10_nm_film_percent": 18, "width_of_hyperbolic_range_eV": 0.0, "absorption_of_a_small_sphere_in_water_um2_per_um3": {"400 to 700 nm": 11, "700 to 1350 nm": 3.9}, "mean_interband_ε2_from_800_to_2500_nm": 60}, "ground_state": {"method": "r²SCAN", "program": "dft", "energy_above_hull_meV_per_atom": 0, "magnetic_order": "ferromagnetic", "kind_of_order_is_decided_in_this_method": false}, "notes_on_the_results": {"notes": ["The free electrons' plasma energy is 4.08 eV (4.0 across c and 4.3 along c). The mean ε₁ first rises through zero at 2.05 eV, but with an ε₂ of 24 that is too damped to count as a plasmon. The lowest zero that is sharp, or has little loss, is the plasmon at 10.59 eV.", "Up to 8 eV, the mean ε₂ of the transitions between bands has a local peak of 4.4 at 7.5 eV. It is already over 1 at 0.3 eV, the lowest energy that is looked at, so no onset is given. A clear window, in which it stays under 1 just above the plasmon, is looked for only where the plasmon lies under 5 eV.", "At 633 nm, by axis, ε is −1.9 + 23i across c and 0.18 + 27i along c.", "The absorption of a small sphere of it in water has no strong, clear peak between 0.5 and 5 eV, but rises to 30 μm² per μm³ by 5 eV. The sphere's plasmon needs ε₁ near −3.5 and a small ε₂.", "From 3.34 eV to 3.93 eV, ε₁ is negative for one polarisation and positive for another, and that is the widest of several such stretches. But to count as hyperbolic it has to be larger in size than ε₂ in both, and no such range is 0.05 eV wide. Within that stretch it comes nearest at 3.85 eV, where ε is 0.89 + 24i across c and −0.85 + 22i along c.", "The remaining notes are on the crystal's structure and ground state.", "The magnetic order is undecided, since the lowest states are too close to rank with confidence. DFT often gives a metal weak moments that the real one lacks, so this one's may not be real."]}, "run_times": {"this_property": ["r²SCAN single point with independent-particle optics (5 atoms, 11×11×11 k-mesh, 51 empty bands, spin-polarised): 31 min on 4 vCPUs (AMD EPYC)."]}}